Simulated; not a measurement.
{"formula": "CuZn2F6", "space_group": "P2_1/c", "property": "refractive index and optical absorption", "method": {"name": "r²SCAN by independent particles, moved to HSE06's gap, without excitons, local fields, phonons or spin–orbit coupling", "program": "dft", "known_error": "We have no test on magnets, and in our tests on 54 other crystals with direct gaps over 1.2 eV, it missed the refractive index measured below the gap by 3% on average."}, "notes": ["The onsets share the error of HSE06's gap. In our tests on 44 magnetic insulators of 3d metals, HSE06 missed the measured gap, mostly an edge of absorption, by 0.7 eV on average, and was usually too wide.", "Coordinates of k are in the reciprocal axes of the conventional cell.", "The remaining notes are on the crystal's structure and ground state.", "r²SCAN can choose the wrong magnetic order, or give one to a crystal that really has none."], "caution": "Some of these results are doubtful; see the notes after them.", "structure": {"cell": {"a": 5.208, "b": 4.753, "c": 10.024, "beta": 118.42}, "sites": [["Cu", "2a", 0, 0, 0], ["Zn", "4e", 0.3185, 0.0273, 0.8117], ["F", "4e", 0.0019, 0.2094, 0.1712], ["F", "4e", 0.3229, 0.1893, 0.0042], ["F", "4e", 0.3514, 0.733, 0.1705]], "relaxed_in": "r²SCAN", "starting_structure": "a calculated one from the Alexandria database"}, "values": {"refractive_index_at_long_wavelengths": 1.47, "electronic_permittivity": 2.17, "refractive_index_at_589_nm": 1.48, "refractive_index_at_589_nm_by_polarisation": {"along b": 1.46, "at 47° from c": 1.48, "at 18° from a": 1.51}, "birefringence_at_long_wavelengths": 0.047, "birefringence_at_589_nm": 0.05, "abbe_number": 86, "onset_of_direct_absorption_at_1_per_μm_eV": 4.75, "onset_above_band_gap_eV": 0.04, "onset_of_direct_absorption_at_10_per_μm_eV": 8.18, "direct_absorption_at_589_nm_per_μm": 0, "efficiency_of_an_ideal_solar_cell_0.5_μm_thick_by_direct_absorption_percent": 0.0}, "ground_state": {"method": "r²SCAN", "program": "dft", "energy_above_hull_meV_per_atom": 43, "magnetic_order": "ferromagnetic", "kind_of_order_is_decided_in_this_method": false}, "notes_on_the_results": {"notes": ["Every transition is moved up by 3.34 eV, which makes the least direct gap 4.72 eV, as in HSE06. That is also its band gap, to within 0.02 eV.", "The transition across r²SCAN's least direct gap, at a point near k = (0.36, 0, −0.19), is forbidden or nearly so: its Kane energy 2|p|²/m is under 0.01 eV. No transition at that point up to 3.0 eV higher has a mean Kane energy of 1 eV.", "Some polarisation reaches 1 per μm at 4.73 eV, but from 4.84 to 5.68 eV none does, and only at 6.43 eV do they all. The first polarisation lies at 57° from a and the last along c, 61° apart. In between, the strongest absorption falls back to 0.00 per μm, at 5.00 eV.", "Up to 12 eV, the mean ε₂, smoothed by 0.1 eV, has peaks of 0.36 at 7.5 eV and 0.96 at 8.6 eV.", "The shift exceeds the gap that it corrects, so the strength of the absorption near the edge is uncertain. Where that absorption is strong, the index is uncertain too, even at long wavelengths. In a magnet one shift for all transitions is crude, and those within an ion's own shell, which colour many such crystals, are missing.", "A weaker band lies below the main absorption, and the onset at 1 per μm may be either's.", "The remaining notes are on the crystal's structure and ground state.", "Another structure of this formula, one from Alexandria in space group P4_2/mnm, lies 23 meV per atom below the crystal.", "The magnetic order is undecided, since the lowest states are too close to rank with confidence.", "Without a U, the gap in r²SCAN of a compound with moments on an open d shell can be several times too narrow."]}, "run_times": {"this_property": ["HSE06 single point with band energies (18 atoms, 32 k-points, bands at 10 k-points, spin-polarised): 57 s on 16 vCPUs (AMD EPYC).", "r²SCAN single point with independent-particle optics (18 atoms, 168 k-points, 84-point k-mesh for the optics, 136 bands, k·p interpolation between the k-points, spin-polarised): 47 s on 16 vCPUs (AMD EPYC).", "r²SCAN single point with independent-particle optics (18 atoms, 168 k-points, 1 k-point for the optics, 23 empty bands, spin-polarised): 33 s on 16 vCPUs (AMD EPYC).", "Together these used 37 vCPU-minutes."]}}